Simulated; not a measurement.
{"formula": "CdGa4Sb4Se", "space_group": "R3m", "property": "point defect", "of": {"defect": "Tb on Cd's site"}, "method": {"name": "r²SCAN+rVV10 supercell at one k-point, searched from several starting structures in PBEsol, corrected for its size, and set against HSE06's band edges, with the 4f electrons of Tb held in the core, as many as Tb³⁺ has", "program": "VASP 6.6.1, with our DFT code for the band edges and the permittivity, and pydefect 0.10.1 for the correction", "known_error": "This sort of defect wasn't checked systematically, but donors' levels deeper than 0.1 eV were 0.4 eV from measured ones on average, and anion vacancies' 0.6 eV; any level at which the 4f shell of Tb gains or loses an electron is missing, and so is any charge that needs one; formation energies were 0.5 eV off for Schottky and Frenkel pairs, nearly all in halides, and a like calculation of neutral oxygen vacancies was 0.8 eV off."}, "notes": ["Only the nearest neighbours are listed, so longer bonds may be left out.", "The remaining notes are on the crystal's structure and ground state.", "The ground state's two gaps alone don't show whether spin–orbit coupling has inverted the bands.", "With spin–orbit coupling a gap in r²SCAN+rVV10 is usually too narrow, unless the bands are inverted, so it needn't be nearer the real one than the gap without."], "caution": "Some of these results are doubtful; see the notes after them.", "structure": {"cell": {"a": 4.312, "c": 53.007}, "sites": [["Cd", "3a", 0, 0, 0], ["Ga", "3a", 0, 0, 0.1981], ["Ga", "3a", 0, 0, 0.3986], ["Ga", "3a", 0, 0, 0.5979], ["Ga", "3a", 0, 0, 0.7982], ["Sb", "3a", 0, 0, 0.1481], ["Sb", "3a", 0, 0, 0.5479], ["Sb", "3a", 0, 0, 0.7481], ["Sb", "3a", 0, 0, 0.9478], ["Se", "3a", 0, 0, 0.3526]], "relaxed_in": "r²SCAN+rVV10", "starting_structure": "a calculated one, made by putting other elements into a structure from the Materials Project or the Crystallography Open Database and relaxing it with the learned potential PET-OMat"}, "values": {"host_band_gap_eV": 0.8, "stable_charges": [1, 0], "transition_levels": [{"charges": "+1/0", "above_valence_band_eV": 0.79, "below_conduction_band_eV": 0.01, "kind": "shallow donor"}], "formation_energy_with_fermi_level_at_valence_band_top_eV": {"+1": 1.44, "0": 2.23}, "formation_energy_with_fermi_level_in_mid_gap_eV": 1.84, "growth_for_these_energies": {"favours_the_defect": "most", "chemical_potentials_from_elements_at_0_K_eV": {"Tb": -3.35, "Cd": 0.0}, "in_equilibrium_with": ["the phases into which the crystal would decompose, in its place", "elemental Cd", "solid CdSe from the Materials Project", "solid Tb₂Se₃ from the Materials Project"]}}, "ground_state": {"method": "r²SCAN+rVV10", "program": "our DFT code", "energy_above_hull_meV_per_atom": 7, "magnetic_order": "none"}, "notes_on_the_results": {"notes": ["Charges from +1 to −1 were calculated, in a supercell of 70 atoms whose images lie 11.4 Å apart. There, at one mean-value k-point, away from Γ, VASP relaxed ten defect structures with PBEsol, and then, with r²SCAN+rVV10, the best at each charge that the defect held. A relaxation stops, often at its first step in the second functional, once it is predicted to gain under 4 meV more in the first or 8 meV in the second, and that gain is counted. One that runs out of steps may have up to 50 meV left. The size correction (after Kumagai and Oba) uses a static permittivity of 13.3, from our DFT code's perturbation theory with r²SCAN. That functional gives this crystal a direct gap of only 0.47 eV, so the permittivity is a rough one, from a coarse k-mesh that avoids the points of high symmetry.", "Aligned by the mean electrostatic potential, HSE06's valence-band top lies 0.13 eV below r²SCAN+rVV10's, and its conduction-band bottom 0.22 eV above r²SCAN+rVV10's, whose gap is 0.44 eV with the supercell's settings. These values leave out spin–orbit coupling, which narrows the ground state's gap by 0.21 eV. Unless it is said below, a deep level stays put while those edges move, so its depth changes by that edge's shift.", "The level (+1/0) is shallow: no deeper state of its electron was found by a search that began in PBEsol, and a hydrogen-like model with a calculated band mass of 0.076 free-electron masses binds it by under 0.01 eV.", "At a charge of +1, it has 3 Se at 2.74 Å and 1 Sb at 3.00 Å, where Cd had 3 Se at 2.69 Å and 1 Sb at 2.77 Å, and lies 0.3 Å off the site.", "These energies put the crystal 7 meV per atom above its competing phases of other formulas, which is within the functional's error, so it is taken as level with them, which narrows the chemical potentials' range or fixes them.", "The 4f electrons of Tb are held in the core, so any band edge, level or trapping that they would bring is left out. At a charge of −1 the extra electrons spread widely from each of the search's usual starting structures that settled in PBEsol, whose conduction band lies too low. So four distorted starting structures were relaxed again at a k-point where that band lies 0.45 eV higher. None gave a settled structure with those electrons localised in the gap. A DX centre isn't ruled out.", "The remaining notes are on the crystal's structure and ground state.", "In r²SCAN+rVV10, a gap as narrow as this crystal's is often half the real one, or less."]}, "run_times": {"this_property": ["Our DFT code, r²SCAN single point, 2 runs (10 atoms): 5 s (49 k-points) and 10 s (169 k-points) on 4 vCPUs (AMD EPYC 9R45).", "Our DFT code, r²SCAN single point with band energies, 2 runs (10 atoms, 100 k-points): 11 s (bands at 20 k-points) and 19 s (bands at 55 k-points) on 4 vCPUs.", "Our DFT code, HSE06 single point with band energies (10 atoms, 64 k-points, bands at 3 k-points): 2.7 min on 16 vCPUs (AMD EPYC).", "Our DFT code, r²SCAN single point with band energies (10 atoms, 100 k-points, bands at 4 k-points): 11 s on 4 vCPUs (AMD EPYC).", "Our DFT code, r²SCAN DFPT permittivity and Born charges with their ground state (10 atoms, 25 k-points): 5.5 min on 4 vCPUs (AMD EPYC).", "Our DFT code, r²SCAN DFPT Γ-point phonons with their ground state (10 atoms, 25 k-points): 6.0 min on 16 vCPUs (AMD EPYC).", "pydefect, finite-size charge corrections, 9 runs: 3 s each on 4 vCPUs (AMD EPYC), summing to 27 s.", "Its runs, timed or not, include those on the perfect crystal, and any on an element, but not those behind its hull of competing phases."]}}